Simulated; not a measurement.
{"formula": "Sc4PtCu2Ag", "space_group": "R-3m", "property": "optical response and colour of a metal", "method": {"name": "r²SCAN", "program": "dft", "known_error": "In our tests on 21 metals, its reflectance near 633 nm missed the measured one by 4 percentage points in the median, but by 19 to 28 in copper, TiN and AuAl₂, and in an earlier test by 38 in VN."}, "notes": ["The spectrum is that of independent particles, without local fields or spin–orbit coupling. The free electrons' damping isn't calculated, but taken as 0.1 eV. The transitions between bands are smeared by 0.1 eV, and their lifetimes, which would smooth peaks and dips, are left out.", "A reflectance is a flat surface's at normal incidence, and the colour is that of its mirror reflection in daylight. They and ε are means over polarisations. The film is free-standing and has that mean ε, and the sunlight is AM1.5G. The sphere is far smaller than the wavelength, and a value for a range is a mean over photon energy. The dip is the lowest clear local minimum from 390 to 750 nm, and its place is only rough.", "r²SCAN puts the filled d bands of Cu too high, so any transitions from them begin too low, in a true metal by some tenths of an eV.", "The lowest plasmon is taken as the first energy at which ε₁ rises through zero with an ε₂ under 2, or under 5 if that zero is sharp. The strongest peak of energy loss can lie far higher. Over 8 eV ε₁ often grazes zero, so the plasmon can be many eV wide, and another zero could have counted. Its energy hasn't been tested against measurement."], "values": {"unscreened_plasma_energy_of_free_electrons_eV": 4.38, "least_unscreened_plasma_energy_over_polarisations_eV": 4.29, "polarisation_of_plasmon_and_onset": "none, as they are those of the mean ε", "lowest_plasmon_eV": 12.58, "interband_onset_eV": null, "reflectance_percent": {"450 nm": 27, "550 nm": 39, "633 nm": 54, "650 nm": 56}, "permittivity_at_633_nm": {"ε1": -4.4, "ε2": 7.1}, "dip_in_reflectance": {"wavelength_nm": 460, "reflectance_percent": 27}, "interband_ε2": {"0.5 eV": 103, "0.75 eV": 35, "1 eV": 17, "1.25 eV": 10, "1.5 eV": 8.7, "2 eV": 6.6, "3 eV": 6.5, "5 eV": 9.0}, "plasmonic_quality_−ε1/ε2_at_633_nm": 0.62, "colour_CIELAB": {"L*": 70, "a*": 9, "b*": 18, "C*": 20}, "sunlight_absorbed_by_an_opaque_piece_percent": 40, "daylight_through_a_10_nm_film_percent": 55, "width_of_hyperbolic_range_eV": 0.0, "absorption_of_a_small_sphere_in_water_um2_per_um3": {"400 to 700 nm": 28, "700 to 1350 nm": 7.6}, "mean_interband_ε2_from_800_to_2500_nm": 27}, "structure": {"cell": {"a": 4.657, "c": 22.875}, "sites": [["Sc", "6c", 0, 0, 0.1214], ["Sc", "6c", 0, 0, 0.3718], ["Pt", "3a", 0, 0, 0], ["Cu", "6c", 0, 0, 0.2463], ["Ag", "3b", 0, 0, 0.5]], "relaxed_in": "r²SCAN", "starting_structure": "a calculated one from the Alexandria database"}, "ground_state": {"method": "r²SCAN", "program": "dft", "energy_above_hull_meV_per_atom": 17, "magnetic_order": "none"}, "notes_on_the_results": {"notes": ["The free electrons' plasma energy is 4.38 eV (4.4 across c and 4.3 along c). The mean ε₁ first rises through zero at 2.40 eV, but with an ε₂ of 5.5 that is too damped to count as a plasmon. The lowest zero that is sharp, or has little loss, is the plasmon at 12.58 eV.", "Up to 8 eV, the mean ε₂ of the transitions between bands has a local peak of 9.7 at 5.3 eV. It is already over 1 at 0.3 eV, the lowest energy that is looked at, so no onset is given. A clear window, in which it stays under 1 just above the plasmon, is looked for only where the plasmon lies under 5 eV.", "Between 0.5 and 5 eV, a small sphere of it in water absorbs with its most prominent peak at 2.19 eV, where its cross-section for each volume is 37 μm² per μm³ and ε is −2.1 + 5.7i for the polarisation that absorbs most. The sphere's plasmon needs ε₁ near −3.5 and a small ε₂."]}, "run_times": {"this_property": ["r²SCAN single point with independent-particle optics (8 atoms, 500 k-points, 128 bands, k·p interpolation between the k-points): 2.6 min on 4 vCPUs (Intel Xeon)."]}}